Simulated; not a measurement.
{"formula": "MgZr4Zn3", "space_group": "P4/mmm", "property": "orbital make-up of the electronic states", "method": {"name": "r²SCAN, with Löwdin's projections of the states", "program": "our DFT code", "known_error": "In our tests on 61 crystals, our DFT code and VASP agreed within 0.05 eV on a centre and 1 point on a share nine times in ten, but another choice of orbitals often changes a share by 10 to 60% of itself, and typically moves a centre by 0.1 eV, or by 0.3 for an early metal's d and 0.7 for a metal's p."}, "notes": ["Our DFT code projects the states on free atoms' orbitals, made orthogonal by Löwdin's method, and our own script averages over energy, so counts and shares are approximate.", "A shell's centre is the mean energy of the middle 80% of its filled states, over all its element's atoms, and its marks are the means around their 10% and 90% points. Its count includes its share of the bonds, so a formally empty shell has one too.", "In our tests against measurement (in arXiv:1505.05245 and arXiv:2007.11150), r²SCAN put the d states of Zn and Cd 1.6 to 3.2 eV too high.", "Energies are from the Fermi level, and states are counted down to −17 eV. A shell may have gaps between its marks, so its centre is a mean and needn't be a level. Weight in a distant band can pull a mark far out, and the centre too.", "Densities of states are of both spins, and are converged to about 5%, except beside narrow peaks and in dips. Those at the Fermi level are averaged over about 0.1 eV, so beside a steep edge they take in its tail.", "The rest of the states lies in shells that aren't named, such as most elements' outer s, or in no orbital, as between the atoms. Most metals' empty p shells aren't projected on, so their neighbours' counts and shares take in part of that weight."], "structure": {"cell": {"a": 4.753, "c": 6.762}, "sites": [["Mg", "1a", 0, 0, 0], ["Zr", "4i", 0, 0.5, 0.257], ["Zn", "1b", 0, 0, 0.5], ["Zn", "1c", 0.5, 0.5, 0], ["Zn", "1d", 0.5, 0.5, 0.5]], "relaxed_in": "r²SCAN", "starting_structure": "a calculated one from the Alexandria database"}, "values": {"filled_shells": {"Zr 4d": {"electrons_per_atom": 3.5, "centre_eV": -1.55, "lower_mark_eV": -4.3, "upper_mark_eV": -0.4}, "Zn 3d": {"electrons_per_atom": 9.9, "centre_eV": -7.15, "lower_mark_eV": -7.3, "upper_mark_eV": -7.0}}, "states_at_the_fermi_level_per_eV_per_atom": 0.23, "mean_states_per_eV_per_atom_in_ranges_from_the_fermi_level": {"−1.5 to 0 eV": 0.82, "−0.3 to 0 eV": 0.54, "0 to 0.3 eV": 0.26, "0 to 1.5 eV": 0.7}, "shares_at_the_fermi_level_percent": {"Zr 4d": 73, "Zn 3d": 1, "the rest": 26}, "states_at_the_fermi_level_per_eV_per_atom_of_its_element": {"Zr 4d": 0.34, "Zn 3d": 0.005}}, "ground_state": {"method": "r²SCAN", "program": "our DFT code", "energy_above_hull_meV_per_atom": 49, "magnetic_order": "none"}, "notes_on_the_results": {"notes": ["Within 1.5 eV of the Fermi level the density of states, per eV and atom and averaged over about 0.1 eV, is highest (1.12) at −0.40 eV. It stays above half of that from −2.12 to −0.18 eV, which reaches beyond those 1.5 eV. Within 1.5 eV of the Fermi level it is lowest (0.17) at +0.10 eV."]}, "run_times": {"this_property": ["Our DFT code, r²SCAN single point with density of states (8 atoms, 384 k-points, 1,960-point k-mesh for the density of states): 18 s on 16 vCPUs (AMD EPYC)."]}}